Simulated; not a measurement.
{"formula": "Nb4FeGe", "space_group": "P4/mcc", "property": "electric field gradients and quadrupole couplings", "method": {"name": "r²SCAN", "program": "dft", "known_error": "In our tests on 74 crystals, none a known magnet or with a U, 83 quadrupole couplings lay typically 10% from the measured ones, but small ones can be far off, and in four salts with nearly degenerate d orbitals Fe's Mössbauer splittings were mostly 1.6 to 3 times too large."}, "notes": ["The gradients are for atoms at rest. Vzz is the tensor's principal value of largest size. A coupling is the size of eQVzz/h, for the isotope's tabulated quadrupole moment Q (Stone, IAEA, INDC(NDS)-0833, 2021).", "The gradients are those of the magnetic state, whose order, uneven filling of the orbitals or slight distortion can give a site a gradient or an asymmetry that the structure's symmetry forbids. Where it makes a site's atoms differ, the largest is given. An NQR line leaves out the hyperfine field of that order, which would split it.", "The remaining notes are on the crystal's structure and ground state.", "r²SCAN puts the magnetic metals Cr, Fe and Co too low in energy beside many of their compounds, so one that has been made can seem unstable, most of all where that element is among its competing phases.", "r²SCAN can give a metal moments that are too large, or that the real one lacks, and can choose the wrong order."], "caution": "Some of these results are doubtful; see the notes after them.", "values": {"sites": {"Nb": {"Vzz_1e21_V_per_m2": 4.15, "asymmetry": 0.5, "Vzz_axis": "at right angles to c", "isotope": "93Nb", "quadrupole_coupling_size_MHz": 32.1, "highest_NQR_line_MHz": 5.24}, "Fe": {"Vzz_1e21_V_per_m2": 2.12, "asymmetry": 0.2}, "Ge": {"Vzz_1e21_V_per_m2": 11.0, "asymmetry": 0.01, "isotope": "73Ge", "quadrupole_coupling_size_MHz": 52.3, "highest_NQR_line_MHz": 8.71}}}, "structure": {"cell": {"a": 6.274, "c": 5.044}, "sites": [["Nb", "8m", 0.1486, 0.3326, 0], ["Fe", "2a", 0, 0, 0.25], ["Ge", "2c", 0.5, 0.5, 0.25]], "relaxed_in": "r²SCAN", "starting_structure": "a calculated one, made by putting other elements into a structure from the Materials Project or the Crystallography Open Database and relaxing it with the learned potential PET-OMat"}, "ground_state": {"method": "r²SCAN", "program": "dft", "energy_above_hull_meV_per_atom": 91, "magnetic_order": "antiferromagnetic"}, "notes_on_the_results": {"notes": ["By Löwdin's projections, Nb's d orbitals hold 4.31 electrons, and dxy + dx²−y² − (dxz + dyz)/2 − dz² is +0.01, with z along the axis of Vzz. These counts move charge from anions to cations, so they compare only between sites with like neighbours, and to about 0.03 electron. A positive imbalance makes Vzz more positive, but uneven p orbitals, which aren't counted, often outweigh it.", "At Fe and Ge, a coarser mesh of k-points may change the gradient by up to a quarter, or by 0.04 × 10²¹ V/m² where it is small."]}, "run_times": {"this_property": ["r²SCAN single point with electric field gradients, 2 runs (24 atoms, spin-polarised): 34 s (216 k-points) and 83 s (480 k-points) on 16 vCPUs (AMD EPYC).", "r²SCAN single point (24 atoms, 216 k-points, spin-polarised): 50 s on 16 vCPUs (AMD EPYC).", "Together these used 45 vCPU-minutes."]}}